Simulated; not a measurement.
{"formula": "Mg3PtIn", "space_group": "Pmmn", "property": "Bader charges", "method": {"name": "r²SCAN, with Bader's analysis of the density", "program": "our DFT code", "known_error": "In our tests on over 100 crystals, our DFT code's and VASP's mean charges of an element differed by 0.01 e in the median, and by about 0.3 e at most, in perchlorates, where our DFT code's match a calculation with all the electrons."}, "notes": ["A Bader charge is not an oxidation state: in a salt it's usually smaller, and in an alloy it also counts how the atoms share the space.", "Our own script averages the atoms' charges, and gives any maximum of the density on a bond between two like atoms of a non-metal or metalloid to those atoms.", "Electrons between the atoms, as in an electride, count as an atom's unless the density has a maximum there.", "The values leave out spin–orbit coupling."], "values": {"mean_charges_e": {"Mg": 1.51, "Pt": -3.18, "In": -1.35}, "mean_basin_volumes_Å3": {"Mg": 7.2, "Pt": 41.8, "In": 38.5}}, "structure": {"origin_choice": 2, "cell": {"a": 4.546, "b": 7.884, "c": 5.694}, "sites": [["Mg", "2a", 0.25, 0.25, 0.2545], ["Mg", "4e", 0.25, 0.0596, 0.8038], ["Pt", "2b", 0.25, 0.75, -0.0132], ["In", "2b", 0.25, 0.75, 0.4577]], "relaxed_in": "r²SCAN", "starting_structure": "a calculated one from the Alexandria database"}, "ground_state": {"method": "r²SCAN", "program": "our DFT code", "energy_above_hull_meV_per_atom": 50, "magnetic_order": "none"}, "run_times": {"this_property": ["Our DFT code, r²SCAN single point with Bader charges (10 atoms, 420 k-points): 30 s on 4 vCPUs (AMD EPYC)."]}}